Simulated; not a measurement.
{"formula": "CsLiCl2", "space_group": "P4/nmm", "property": "spin–orbit splittings at the band edges", "method": {"name": "r²SCAN with spin–orbit coupling", "program": "dft", "known_error": "In our tests on 11 semiconductors with no atom heavier than tellurium, r²SCAN's split-off energies were typically 5% under the measured ones (in Carrier and Wei, arXiv:cond-mat/0403409), while its gaps are usually too narrow, and its spin splittings have had only one test against measurement (Sakano et al., arXiv:1205.3005)."}, "notes": ["The bands, and so the gap, were made self-consistent with spin–orbit coupling, with no atom moved.", "The crystal has an inversion, which with time reversal keeps every level twofold, so no band's spins are split.", "The remaining notes are on the crystal's structure and ground state.", "The gap of a halide in r²SCAN+rVV10 is typically 25 to 35% too narrow, by our tests."], "structure": {"origin_choice": 2, "cell": {"a": 4.866, "c": 9.348}, "sites": [["Cs", "2c", 0.25, 0.25, 0.3018], ["Li", "2c", 0.25, 0.25, 0.919], ["Cl", "2a", 0.75, 0.25, 0], ["Cl", "2c", 0.25, 0.25, 0.6695]], "relaxed_in": "r²SCAN+rVV10", "starting_structure": "a calculated one from the Materials Project"}, "values": {"r²SCAN_gap_without_the_coupling_eV": 6.05, "r²SCAN_gap_with_the_coupling_eV": 6.05, "valence_top_at": "M", "conduction_bottom_at": "Γ", "valence_spin_splitting_meV": 0, "valence_spin_splitting_coefficient_α_eV_Å": 0, "conduction_spin_splitting_meV": 0, "conduction_spin_splitting_coefficient_α_eV_Å": 0}, "ground_state": {"method": "r²SCAN+rVV10", "program": "dft", "energy_above_hull_meV_per_atom": 3, "magnetic_order": "none"}, "notes_on_the_results": {"notes": ["Without the coupling, neither edge is a threefold level that lies clear of the other bands, so no split-off energy is given."]}, "run_times": {"this_property": ["r²SCAN single point, 2 runs (8 atoms): 7 s (75 k-points) and 9 s (192 k-points) on 4 vCPUs (AMD EPYC).", "r²SCAN single point with band energies, 6 runs (8 atoms, 75 k-points): from 6 s (bands at 11 k-points) to 10 s (bands at 45 k-points) on 4 vCPUs (AMD EPYC), summing to 44 s.", "r²SCAN+SOC single point with band energies (8 atoms, 75 k-points, with a search for the band edges over many further k-points): 8 s on 16 vCPUs (AMD EPYC).", "Together these used 6.1 vCPU-minutes."]}}